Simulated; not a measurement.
{"series": "Pt through openings in monolayer 1H-MoSe₂", "what_changes": "the opening", "about": "These values are gathered from the members' own records, and the series may have further members that aren't given here. A pair of members is compared in the methods that have both. The methods disagree on it if two put it in opposite orders, each by more than any stated margin, and it's otherwise too close to tell if one is within that margin. Signs are counted likewise. A percentage is null where the mean size is within the margin. Agreement between methods doesn't show that they're right.", "quantities": [{"quantity": "the barrier for one neutral atom to pass through, from where it lands on the upper face (0 where it falls into the opening; a low one can hide a deep trap, as it leaves out the energy to get away), in eV", "methods_and_checks": ["Plane-wave PAW DFT in our DFT code, on a neutral, free-standing sheet. r²SCAN+rVV10 (in TaS₂ and NbS₂, rev-vdW-DF2) relaxed the minima and paths, which the learned potential PET-MAD-S 1.6 proposed, and the other functionals are single points at its structures. The barriers are unchecked, as we found no measured one for a metal's passage through a known opening. Against related measurements, mostly on supported sheets or bulk crystals, r²SCAN+rVV10 missed two of our marks. Taking a top under the free atom's energy plus 0.3 eV as passable, it gave 4 of 5 reported outcomes (3 of them inferred with DFT's help), but not the only one that was blocked, Au at bilayer silica. For K on graphene it gave a binding 46% (0.46 eV) stronger, and a height just over 7% lower, than those on graphite, against marks of 25% and 7%. It met our marks on 6 bond lengths in graphene's holes (1.2% off on average; 4 are EXAFS fits of N-doped carbon powders) and on adatoms' sites and magnetism (5 of 6 right, but not Co's site). The search can miss a lower path or minimum. A second one, with other random starts and twice the effort, moved 5 of 58 random cases' barriers by over 0.1 eV: one down by 0.4 eV (53%), and four up by 8 to 14%. Another learned potential led DFT to a barrier over 0.1 eV lower in 2 of 27 (by 4 to 5%), and to such a deeper minimum in 1 of 28 (by 7% of its binding). Cells about twice as large moved 10 barriers by 0.05 eV on average (1.5% of their mean, but 45% of the smallest), and their binding energies by up to 7%, though the cases that depend most on the k-mesh weren't among them. In 4 cases VASP, on the same structures, differed by up to 0.02 eV in the barrier (at most 8%) and up to 0.13 eV in the binding energy (29% of that one)."], "members": [{"member": "O in place of one Se of the upper face", "r²SCAN+rVV10": 1.98, "HSE06+rVV10": 1.67, "rev-vdW-DF2": 2.07, "RPBE": 2.4}, {"member": "no defect", "note": "In r²SCAN+rVV10 the cell's moment is 0 μB at the upper landing and 2 at the top, so the barrier assumes that the spin changes freely on the way. The top is a crossing of two electronic states, and not a smooth saddle. Other functionals would put that crossing elsewhere, so their single points there are probably too low.", "r²SCAN+rVV10": 2.27, "HSE06+rVV10": 2.04, "rev-vdW-DF2": 2.38, "RPBE": 2.69}, {"member": "one Mo vacancy", "note": "In r²SCAN+rVV10 the opening holds the atom 5.4 eV more tightly than the perfect sheet does, so getting away costs more than passing.", "r²SCAN+rVV10": 0.18, "HSE06+rVV10": 0.21, "rev-vdW-DF2": 0.14, "RPBE": 0.16}, {"member": "one Se vacancy in the upper face", "r²SCAN+rVV10": 4.38, "HSE06+rVV10": 4.24, "rev-vdW-DF2": 4.33, "RPBE": 4.54}, {"member": "two Se vacancies, one in each face and as close as they can be", "note": "In r²SCAN+rVV10 the opening holds the atom 2.5 eV more tightly than the perfect sheet does, so getting away costs more than passing. The top is a crossing of two electronic states, and not a smooth saddle. Other functionals would put that crossing elsewhere, so their single points there are probably too low.", "r²SCAN+rVV10": 1.35, "HSE06+rVV10": 1.29, "rev-vdW-DF2": 1.43, "RPBE": 1.7}, {"member": "a vacancy of one Mo and three of its Se neighbours (cut from the upper face)", "note": "From above the atom relaxes as far as it does from below, so no barrier was found on the way in. What holds it back is the depth of its minimum. From below, another drop stopped further out, at a height of -1.3 Å and 0.9 eV higher in r²SCAN+rVV10, and the hop in from there wasn't climbed. In r²SCAN+rVV10 the opening holds the atom 3.7 eV more tightly than the perfect sheet does, so getting away costs more than passing. ", "r²SCAN+rVV10": 0.0}, {"member": "two neighbouring empty Se columns", "note": "In r²SCAN+rVV10 the opening holds the atom 2.7 eV more tightly than the perfect sheet does, so getting away costs more than passing.", "r²SCAN+rVV10": 0.23, "HSE06+rVV10": 0.26, "rev-vdW-DF2": 0.14, "RPBE": 0.28}, {"member": "a vacancy of one Mo and all its six Se neighbours", "note": "From above the atom relaxes as far as it does from below, so no barrier was found on the way in. What holds it back is the depth of its minimum. In r²SCAN+rVV10 the opening holds the atom 4.2 eV more tightly than the perfect sheet does, so getting away costs more than passing. ", "r²SCAN+rVV10": 0.0}], "agreement": {"margin": 0.1, "all methods": {"on_each_member's_sign": {"agree": 6, "disagree": 0}, "on_each_pair's_order": {"agree": 14, "disagree": 0, "too_close_to_tell": 1}}, "HSE06+rVV10 against r²SCAN+rVV10": {"on_each_member's_sign": {"agree": 6, "disagree": 0}, "on_each_pair's_order": {"agree": 14, "disagree": 0, "too_close_to_tell": 1}, "mean_difference": -0.113, "mean_absolute_difference_as_percent_of_the_mean_size": 7.7, "mean_absolute_difference_in_changes_between_members_as_percent_of_their_mean_size": 9.2}, "rev-vdW-DF2 against r²SCAN+rVV10": {"on_each_member's_sign": {"agree": 6, "disagree": 0}, "on_each_pair's_order": {"agree": 14, "disagree": 0, "too_close_to_tell": 1}, "mean_difference": 0.0167, "mean_absolute_difference_as_percent_of_the_mean_size": 4.4, "mean_absolute_difference_in_changes_between_members_as_percent_of_their_mean_size": 5.5}, "RPBE against r²SCAN+rVV10": {"on_each_member's_sign": {"agree": 6, "disagree": 0}, "on_each_pair's_order": {"agree": 14, "disagree": 0, "too_close_to_tell": 1}, "mean_difference": 0.23, "mean_absolute_difference_as_percent_of_the_mean_size": 13.7, "mean_absolute_difference_in_changes_between_members_as_percent_of_their_mean_size": 12.6}}}, {"quantity": "the atom's binding energy in the deepest minimum that was found at the opening with the sheet's atoms in their places, from the free atom (positive where it binds), in eV", "methods_and_checks": ["Plane-wave PAW DFT in our DFT code, on a neutral, free-standing sheet. r²SCAN+rVV10 (in TaS₂ and NbS₂, rev-vdW-DF2) relaxed the minima and paths, which the learned potential PET-MAD-S 1.6 proposed, and the other functionals are single points at its structures. The barriers are unchecked, as we found no measured one for a metal's passage through a known opening. Against related measurements, mostly on supported sheets or bulk crystals, r²SCAN+rVV10 missed two of our marks. Taking a top under the free atom's energy plus 0.3 eV as passable, it gave 4 of 5 reported outcomes (3 of them inferred with DFT's help), but not the only one that was blocked, Au at bilayer silica. For K on graphene it gave a binding 46% (0.46 eV) stronger, and a height just over 7% lower, than those on graphite, against marks of 25% and 7%. It met our marks on 6 bond lengths in graphene's holes (1.2% off on average; 4 are EXAFS fits of N-doped carbon powders) and on adatoms' sites and magnetism (5 of 6 right, but not Co's site). The search can miss a lower path or minimum. A second one, with other random starts and twice the effort, moved 5 of 58 random cases' barriers by over 0.1 eV: one down by 0.4 eV (53%), and four up by 8 to 14%. Another learned potential led DFT to a barrier over 0.1 eV lower in 2 of 27 (by 4 to 5%), and to such a deeper minimum in 1 of 28 (by 7% of its binding). Cells about twice as large moved 10 barriers by 0.05 eV on average (1.5% of their mean, but 45% of the smallest), and their binding energies by up to 7%, though the cases that depend most on the k-mesh weren't among them. In 4 cases VASP, on the same structures, differed by up to 0.02 eV in the barrier (at most 8%) and up to 0.13 eV in the binding energy (29% of that one)."], "members": [{"member": "O in place of one Se of the upper face", "r²SCAN+rVV10": 3.0, "HSE06+rVV10": 2.83, "rev-vdW-DF2": 2.97, "RPBE": 2.08}, {"member": "no defect", "note": "The top is a crossing of two electronic states, and not a smooth saddle. Other functionals would put that crossing elsewhere, so their single points there are probably too low.", "r²SCAN+rVV10": 2.99, "HSE06+rVV10": 2.83, "rev-vdW-DF2": 2.95, "RPBE": 2.04}, {"member": "one Mo vacancy", "r²SCAN+rVV10": 8.38, "HSE06+rVV10": 8.51, "rev-vdW-DF2": 7.94, "RPBE": 6.74}, {"member": "one Se vacancy in the upper face", "r²SCAN+rVV10": 5.97, "HSE06+rVV10": 5.82, "rev-vdW-DF2": 5.84, "RPBE": 4.68}, {"member": "two Se vacancies, one in each face and as close as they can be", "note": "The top is a crossing of two electronic states, and not a smooth saddle. Other functionals would put that crossing elsewhere, so their single points there are probably too low.", "r²SCAN+rVV10": 5.5, "HSE06+rVV10": 5.36, "rev-vdW-DF2": 5.43, "RPBE": 4.35}, {"member": "a vacancy of one Mo and three of its Se neighbours (cut from the upper face)", "r²SCAN+rVV10": 6.69, "HSE06+rVV10": 6.5, "rev-vdW-DF2": 6.47, "RPBE": 5.57}, {"member": "two neighbouring empty Se columns", "r²SCAN+rVV10": 5.69, "HSE06+rVV10": 5.45, "rev-vdW-DF2": 5.54, "RPBE": 4.34}, {"member": "a vacancy of one Mo and all its six Se neighbours", "r²SCAN+rVV10": 7.22, "HSE06+rVV10": 6.48, "rev-vdW-DF2": 7.23, "RPBE": 6.3}], "agreement": {"margin": 0.1, "all methods": {"on_each_member's_sign": {"agree": 8, "disagree": 0}, "on_each_pair's_order": {"agree": 25, "disagree": 0, "too_close_to_tell": 3}}, "HSE06+rVV10 against r²SCAN+rVV10": {"on_each_member's_sign": {"agree": 8, "disagree": 0}, "on_each_pair's_order": {"agree": 25, "disagree": 0, "too_close_to_tell": 3}, "mean_difference": -0.208, "mean_absolute_difference_in_changes_between_members_as_percent_of_their_mean_size": 10.7}, "rev-vdW-DF2 against r²SCAN+rVV10": {"on_each_member's_sign": {"agree": 8, "disagree": 0}, "on_each_pair's_order": {"agree": 27, "disagree": 0, "too_close_to_tell": 1}, "mean_difference": -0.134, "mean_absolute_difference_as_percent_of_the_mean_size": 2.4, "mean_absolute_difference_in_changes_between_members_as_percent_of_their_mean_size": 7.2}, "RPBE against r²SCAN+rVV10": {"on_each_member's_sign": {"agree": 8, "disagree": 0}, "on_each_pair's_order": {"agree": 26, "disagree": 0, "too_close_to_tell": 2}, "mean_difference": -1.17, "mean_absolute_difference_as_percent_of_the_mean_size": 20.6, "mean_absolute_difference_in_changes_between_members_as_percent_of_their_mean_size": 13.1}}}]}